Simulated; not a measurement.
{"formula": "CaMnNiP2", "space_group": "I-4m2", "property": "magnetic ground state among collinear orders", "method": {"name": "r²SCAN", "program": "dft", "known_error": "On metals of V to Ni other than oxides and halides in our tests, it told rightly whether a magnet has a net moment or is an antiferromagnet in 82 of 96, made strong magnets' net moments 14% too large on average, and gave moments to 13 of 22 that have no magnetic order. Its competing phases and elements may have used any of our builds. Put on one zero, their energies agreed within 0.13 meV per atom in nine of ten, but about one magnetic run in fifty ended in another state."}, "notes": ["The moments are spins alone, and a site's is that within a sphere whose radius is about 0.4 of its atom's shortest bond.", "Moments that are too large can reverse the polarisation's sign, as they do in iron.", "In our tests r²SCAN made most magnetic metals' net moments too large, a few by over half. A weak moment can be several times too large, and even a large one may not be real."], "caution": "Some of these results are doubtful; see the notes after them.", "structure": {"cell": {"a": 3.92, "c": 9.918}, "sites": [["Ca", "2a", 0, 0, 0], ["Mn", "2c", 0, 0.5, 0.25], ["Ni", "2d", 0, 0.5, 0.75], ["P", "4e", 0, 0, 0.3764]], "relaxed_in": "r²SCAN", "starting_structure": "a calculated one from the Alexandria database"}, "values": {"magnetic_order": "ferromagnetic", "kind_of_order_is_decided_in_this_method": true, "net_moment_μB_per_formula_unit": 3.41, "magnetisation_T": 0.52, "site_moments_μB": {"Ca": 0.03, "Mn": 3.16, "Ni": 0.12, "P": -0.07}, "spin_polarisation_at_fermi_level_percent": -12, "list_of_orders": [{"order": "parallel spins", "energy_meV_per_magnetic_atom": 0}, {"order": "spins opposed in all of the Mn–Mn pairs at 3.92 Å and half at 5.68 Å", "energy_meV_per_magnetic_atom": 23}, {"order": "spins opposed in half of the Mn–Mn pairs at 3.92 Å and 1/4 at 5.68 Å", "energy_meV_per_magnetic_atom": 45}, {"order": "spins opposed in none of the Mn–Mn pairs at 3.92 Å and all at 5.68 Å", "energy_meV_per_magnetic_atom": 71}]}, "ground_state": {"method": "r²SCAN", "program": "dft", "energy_above_hull_meV_per_atom": 87}, "notes_on_the_results": {"notes": ["By their coarse meshes of k-points, the list's energies can be several meV off.", "The polarisation is averaged over about 0.1 eV, and is negative since it favours the minority spin.", "This is the lowest state found from nine collinear starts. The list's distances and energies, per Mn, are from rougher runs with fewer k-points, on the structure relaxed from parallel spins. With the two compared states relaxed and with the full k-points, the best other state lies 15.6 meV per Mn higher. The list leaves out further states, from +74 up.", "The best other state, which lay at +23 meV per Mn in the rougher runs, has relaxed into a structure that differs from the ground state's by a strain of up to 1.7%. A start with parallel spins that is relaxed from there reaches no clearly lower form."]}}